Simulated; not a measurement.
{"material": "amorphous SiO₂/largely crystalline HfO₂ with an oxide layer of 50% Li and 50% Ti", "family": "dipole layers between amorphous silica and largely crystalline hafnia", "design": {"dopant": "Li", "codopant": "Ti", "share": 50}, "added_cations_1e14_per_cm2": {"Li": 3.63, "Ti": 3.63}, "method": "Learned potentials made this structure. NEP89 quenched the two films, and PET-MAD relaxed them, and then, with every mass set to 25 u, melted the middle of the stack at 5000 K, held it at 3200 K for 4.5 ps, cooled it to 1400 K in 9 ps and then to 100 K, and relaxed it. r²SCAN at 500 eV (PAW, Γ point, dipole correction) then relaxed it for up to 12 steps, towards 0.12 eV/Å. Atoms tagged 0 stayed where the potentials put them, and those tagged 2 moved as one body. The undoped stacks' and crystalline oxides' values were calculated beforehand in the DFT code, with the same PAW files. A threshold shift is the vacuum step of a blank, which is the same stack with a layer of HfO₂, less this stack's.", "check_against_measurements": "This method missed its check: for six elements, differences between mean shifts were 0.32 V off, where 0.25 was allowed and predicting no change gives 0.44. That supports a large change's direction, and not its size. The other quantities are unchecked. No measured shift was compared for Li. Measured with Ti alone, in other stacks: about +0.25 V for 1 nm of its oxide (Maeng et al., Applied Physics Letters 96, 082905, 2010).", "limits": "There is no silicon channel, gate metal or fixed charge, and the layer was put at the interface by hand. The potentials have no explicit long-range electrostatics. PET-MAD's energies favour large dipoles more than r²SCAN's do, so it probably exaggerates differences between layers. The slab's free faces can set its gap. The melt's height is fixed by an assumed volume for each oxide, which the added thickness mostly repeats.", "note": "This is one small glass. Its step scatters from glass to glass by 0.6 to 1.2 V, depending on the layer, so only the mean of many is a prediction. A state's shares are as the DFT code divides it among the atoms, and another division would give other shares.", "zero_of_the_shifts": "The blank only adds HfO₂ to HfO₂, which should shift nothing, yet its vacuum step lies 0.26 ± 0.05 V from that of the stack with no layer, for an unknown cause. So the zero of these shifts is unsure by about that much, and those from the blank were mostly more negative than the measured ones.", "threshold_shift_of_all_cells_V": {"mean": -0.652, "standard_error": 0.075, "cells": 128, "mean_from_the_stack_with_no_layer": -0.387}, "r2SCAN": {"vacuum_step_hafnia_less_silica_eV": -0.428, "slab_gap_eV": 3.366, "highest_filled_state_shares": {"O": 0.93, "Si": 0.04, "Hf": 0.0, "Ti": 0.0, "Li": 0.02}, "lowest_empty_state_shares": {"O": 0.18, "Si": 0.0, "Hf": 0.04, "Ti": 0.77, "Li": 0.0}, "threshold_shift_V": -0.579, "largest_force_left_eV_per_angstrom": 0.054, "dopants": {"Li": {"effective_coordination_number": 2.56, "oxygen_bond_angstrom": 1.882, "share_of_its_oxygens_on_Si": 0.45, "share_of_its_oxygens_on_Hf": 0.45}, "Ti": {"effective_coordination_number": 3.86, "oxygen_bond_angstrom": 1.83, "share_of_its_oxygens_on_Si": 0.38, "share_of_its_oxygens_on_Hf": 0.5}}, "Si_O_Si_bridges": 43, "oxygens_on_one_Si": 10, "O_O_bonds": 0}, "structure_from_the_learned_potentials": {"cell_angstrom": [10.5, 10.5, 28.0], "elements": "O Si O Si O O O O O O Si O Si O O O O Si O Si O O O Si O O Si O O O O Si Si Si O O Si O Si O O O O O O O Si Si Si O Si O Si Si O Si O O O O Si O Si Si O O O O O O Si O O Hf O O Hf Hf Hf Hf O Hf O O Hf O Hf Hf Hf Hf O Hf O O O Hf O O Hf Hf O O O O O O O O O O O Hf Hf O O O O O Hf O Hf Hf O Hf Hf O O O Hf O O O O O O O Hf O O O O O O O O O O Ti O O Li Ti O Li Li Ti Ti Li O O O O", "tags": "011100111010010010100100011001100000111000110001110100000111101111111011211212222112122221111221122112222122121211212221211211122221121111121211111111111111111111", "positions_angstrom": [[3.092, 1.121, 7.494], [0.505, 8.64, 11.585], [5.269, 5.92, 9.771], [5.142, 5.695, 11.387], [2.183, 6.984, 5.703], [3.866, 6.94, 7.743], [1.609, 1.872, 9.779], [10.453, 7.782, 10.288], [3.293, 10.103, 14.367], [9.058, 6.115, 8.412], [2.976, 7.253, 12.768], [5.565, 9.463, 7.336], [1.804, 0.98, 8.459], [0.254, 5.206, 9.936], [3.583, 2.873, 5.68], [0.832, 9.074, 6.341], [0.513, 10.249, 11.268], [8.568, 6.41, 6.902], [2.263, 10.152, 9.371], [7.041, 9.083, 7.897], [3.903, 4.361, 7.977], [9.182, 4.527, 11.892], [1.005, 6.893, 8.014], [4.42, 4.039, 6.463], [9.868, 6.897, 6.012], [4.112, 4.408, 11.611], [6.684, 10.324, 10.419], [9.535, 0.22, 5.333], [8.294, 2.97, 7.962], [9.87, 4.044, 16.845], [2.091, 8.32, 11.92], [8.001, 0.454, 5.866], [0.483, 0.132, 6.068], [3.167, 1.306, 5.889], [6.786, 10.088, 5.128], [8.024, 4.979, 6.279], [2.545, 4.811, 11.33], [7.25, 3.497, 10.462], [6.51, 3.496, 14.642], [7.524, 7.674, 7.143], [7.779, 2.079, 5.687], [0.487, 0.898, 7.515], [7.1, 8.996, 9.476], [2.2, 4.871, 15.458], [7.997, 10.326, 7.395], [5.934, 3.531, 6.669], [3.774, 6.914, 6.099], [8.202, 2.497, 9.558], [1.838, 0.524, 10.757], [1.335, 3.73, 11.577], [7.532, 3.424, 6.611], [6.618, 5.499, 12.034], [3.947, 5.738, 8.85], [5.308, 9.598, 5.739], [4.627, 8.132, 5.387], [0.841, 7.464, 6.49], [4.285, 0.281, 5.321], [7.761, 0.999, 9.927], [4.447, 7.0, 12.069], [5.017, 4.102, 14.419], [6.63, 10.0, 13.464], [4.343, 5.45, 5.635], [10.424, 6.573, 9.196], [7.596, 4.17, 11.905], [9.716, 2.735, 10.12], [10.372, 6.574, 16.977], [5.203, 0.228, 10.154], [2.71, 5.621, 9.909], [7.036, 9.742, 11.91], [1.712, 0.873, 5.256], [10.35, 3.994, 10.891], [3.033, 2.296, 14.502], [3.708, 3.183, 20.865], [4.178, 8.754, 15.471], [2.396, 6.696, 17.324], [8.909, 8.43, 22.82], [1.185, 8.312, 17.298], [10.206, 3.178, 22.448], [2.294, 8.431, 21.347], [4.958, 3.179, 22.45], [6.429, 10.179, 21.058], [6.617, 1.282, 17.288], [7.862, 10.099, 17.253], [8.958, 6.678, 20.862], [9.149, 10.313, 18.808], [8.908, 1.432, 22.82], [10.206, 6.678, 22.448], [10.207, 10.178, 22.449], [7.543, 1.429, 21.344], [1.252, 4.924, 17.404], [2.513, 8.471, 19.225], [3.775, 3.178, 18.716], [10.2, 1.46, 18.38], [8.958, 10.178, 20.863], [3.66, 8.432, 22.823], [6.477, 4.939, 17.562], [2.86, 0.911, 11.886], [3.659, 4.936, 22.824], [2.293, 4.932, 21.348], [3.866, 6.784, 18.741], [7.272, 4.748, 15.473], [0.85, 4.929, 22.87], [3.659, 1.432, 22.822], [8.909, 4.931, 22.821], [1.181, 6.681, 21.059], [7.413, 3.161, 17.655], [8.959, 3.179, 20.862], [6.102, 8.428, 22.868], [7.838, 8.402, 19.26], [6.431, 3.178, 21.059], [10.4, 4.958, 19.076], [4.957, 10.178, 22.449], [6.564, 8.434, 17.666], [8.456, 7.328, 14.922], [6.102, 1.429, 22.871], [6.539, 2.115, 15.486], [1.18, 3.179, 21.061], [1.18, 10.181, 21.06], [7.544, 4.929, 21.344], [7.752, 1.299, 19.222], [2.293, 1.43, 21.348], [9.194, 6.644, 18.787], [10.303, 8.564, 18.713], [7.543, 8.43, 21.345], [3.844, 10.169, 18.682], [2.561, 4.919, 19.147], [2.62, 1.34, 19.2], [3.708, 10.18, 20.864], [4.957, 6.678, 22.448], [6.429, 6.679, 21.058], [3.709, 6.682, 20.864], [5.587, 0.749, 13.427], [0.117, 9.134, 15.806], [0.851, 8.429, 22.872], [7.674, 6.66, 17.367], [2.35, 3.126, 17.261], [9.171, 3.262, 18.665], [4.808, 3.737, 16.988], [7.842, 5.002, 19.213], [0.851, 1.428, 22.872], [10.011, 5.194, 14.342], [6.102, 4.928, 22.87], [5.109, 8.507, 19.069], [2.812, 9.55, 16.974], [8.06, 10.102, 14.248], [5.083, 7.166, 16.88], [3.165, 7.466, 14.335], [9.36, 8.817, 14.511], [2.149, 5.853, 12.526], [5.844, 8.752, 14.251], [1.216, 4.913, 13.892], [9.104, 5.574, 15.651], [10.117, 8.39, 12.89], [6.738, 6.989, 14.087], [4.192, 10.032, 8.903], [3.773, 1.002, 13.461], [3.528, 3.697, 15.517], [1.419, 1.574, 17.729], [5.344, 9.977, 16.905], [5.096, 5.16, 18.982], [5.022, 1.46, 18.508], [7.271, 3.29, 13.211]]}, "structure_after_r2SCAN": {"cell_angstrom": [10.5, 10.5, 28.0], "elements": "O Si O Si O O O O O O Si O Si O O O O Si O Si O O O Si O O Si O O O O Si Si Si O O Si O Si O O O O O O O Si Si Si O Si O Si Si O Si O O O O Si O Si Si O O O O O O Si O O Hf O O Hf Hf Hf Hf O Hf O O Hf O Hf Hf Hf Hf O Hf O O O Hf O O Hf Hf O O O O O O O O O O O Hf Hf O O O O O Hf O Hf Hf O Hf Hf O O O Hf O O O O O O O Hf O O O O O O O O O O Ti O O Li Ti O Li Li Ti Ti Li O O O O", "tags": "011100111010010010100100011001100000111000110001110100000111101111111011211212222112122221111221122112222122121211212221211211122221121111121211111111111111111111", "positions_angstrom": [[3.092, 1.121, 7.494], [0.556, 8.63, 11.577], [5.285, 5.928, 9.747], [5.19, 5.716, 11.367], [2.183, 6.984, 5.703], [3.866, 6.94, 7.743], [1.619, 1.876, 9.774], [10.486, 7.727, 10.315], [3.394, 10.199, 14.303], [9.058, 6.115, 8.412], [3.038, 7.283, 12.767], [5.565, 9.463, 7.336], [1.804, 0.98, 8.459], [0.291, 5.138, 9.838], [3.583, 2.873, 5.68], [0.832, 9.074, 6.341], [0.551, 10.236, 11.245], [8.568, 6.41, 6.902], [2.292, 10.161, 9.366], [7.041, 9.083, 7.897], [3.903, 4.361, 7.977], [9.246, 4.553, 11.85], [1.005, 6.893, 8.014], [4.42, 4.039, 6.463], [9.868, 6.897, 6.012], [4.165, 4.425, 11.605], [6.701, 10.337, 10.41], [9.535, 0.22, 5.333], [8.294, 2.97, 7.962], [9.906, 4.244, 16.813], [2.146, 8.321, 11.889], [8.001, 0.454, 5.866], [0.483, 0.132, 6.068], [3.167, 1.306, 5.889], [6.786, 10.088, 5.128], [8.024, 4.979, 6.279], [2.596, 4.831, 11.349], [7.292, 3.498, 10.47], [6.556, 3.66, 14.637], [7.524, 7.674, 7.143], [7.779, 2.079, 5.687], [0.487, 0.898, 7.515], [7.103, 9.001, 9.474], [2.22, 4.976, 15.411], [7.997, 10.326, 7.395], [5.934, 3.531, 6.669], [3.774, 6.914, 6.099], [8.227, 2.495, 9.558], [1.872, 0.533, 10.758], [1.376, 3.758, 11.576], [7.532, 3.424, 6.611], [6.685, 5.552, 11.971], [3.947, 5.738, 8.85], [5.308, 9.598, 5.739], [4.627, 8.132, 5.387], [0.841, 7.464, 6.49], [4.285, 0.281, 5.321], [7.78, 0.999, 9.906], [4.504, 7.018, 12.063], [5.062, 4.255, 14.383], [6.694, 10.109, 13.445], [4.343, 5.45, 5.635], [10.436, 6.547, 9.192], [7.657, 4.219, 11.884], [9.743, 2.709, 10.124], [10.443, 6.754, 16.943], [5.224, 0.252, 10.144], [2.729, 5.641, 9.926], [7.063, 9.77, 11.9], [1.712, 0.873, 5.256], [10.4, 3.98, 10.858], [3.13, 2.377, 14.534], [3.784, 3.376, 20.83], [4.241, 8.863, 15.463], [2.47, 6.865, 17.275], [8.985, 8.623, 22.785], [1.247, 8.479, 17.26], [10.282, 3.372, 22.413], [2.37, 8.624, 21.312], [5.034, 3.372, 22.415], [6.505, 10.372, 21.023], [6.677, 1.454, 17.28], [7.933, 10.278, 17.217], [9.034, 6.871, 20.827], [9.217, 10.502, 18.776], [8.984, 1.625, 22.785], [10.281, 6.871, 22.413], [10.283, 10.371, 22.414], [7.619, 1.622, 21.309], [1.328, 5.104, 17.377], [2.58, 8.653, 19.18], [3.824, 3.342, 18.687], [10.261, 1.655, 18.36], [9.034, 10.371, 20.828], [3.736, 8.625, 22.788], [6.538, 5.126, 17.551], [2.885, 0.96, 11.877], [3.735, 5.129, 22.789], [2.369, 5.125, 21.313], [3.936, 6.96, 18.71], [7.31, 4.918, 15.453], [0.926, 5.122, 22.835], [3.735, 1.625, 22.788], [8.985, 5.124, 22.786], [1.256, 6.874, 21.024], [7.458, 3.341, 17.644], [9.035, 3.372, 20.827], [6.178, 8.621, 22.833], [7.908, 8.598, 19.222], [6.507, 3.372, 21.024], [10.477, 5.142, 19.043], [5.033, 10.371, 22.414], [6.644, 8.616, 17.636], [8.495, 7.516, 14.94], [6.177, 1.622, 22.836], [6.566, 2.283, 15.483], [1.256, 3.372, 21.026], [1.256, 10.374, 21.025], [7.62, 5.122, 21.31], [7.813, 1.477, 19.187], [2.368, 1.623, 21.314], [9.268, 6.83, 18.76], [10.369, 8.757, 18.669], [7.619, 8.623, 21.31], [3.911, 10.341, 18.639], [2.637, 5.11, 19.109], [2.683, 1.512, 19.157], [3.784, 10.373, 20.83], [5.032, 6.871, 22.413], [6.505, 6.872, 21.023], [3.785, 6.875, 20.829], [5.669, 0.87, 13.386], [0.191, 9.298, 15.767], [0.927, 8.622, 22.837], [7.75, 6.836, 17.346], [2.392, 3.3, 17.25], [9.229, 3.451, 18.632], [4.844, 3.937, 16.971], [7.92, 5.19, 19.181], [0.927, 1.621, 22.837], [10.02, 5.385, 14.291], [6.177, 5.121, 22.835], [5.18, 8.684, 19.033], [2.886, 9.699, 16.924], [8.14, 10.252, 14.193], [5.154, 7.326, 16.858], [3.237, 7.562, 14.322], [9.431, 8.963, 14.488], [2.216, 5.871, 12.55], [5.92, 8.878, 14.261], [1.2, 4.946, 13.872], [9.16, 5.743, 15.64], [10.181, 8.413, 12.895], [6.822, 7.133, 14.067], [4.206, 10.043, 8.91], [3.85, 1.116, 13.433], [3.581, 3.837, 15.492], [1.475, 1.74, 17.685], [5.403, 10.145, 16.882], [5.18, 5.36, 18.972], [5.08, 1.641, 18.476], [7.339, 3.4, 13.228]]}, "run_times": ["melt and quench of 2 cells with the learned potential PET-MAD, 64 runs (162 atoms): 2,114 to 5,623 s each on 4 vCPUs (AMD EPYC, Intel Xeon).", "r²SCAN relaxation, 128 runs (162 atoms): 72 to 1,006 s each on 16 vCPUs (AMD EPYC, Intel Xeon).", "HSE06 single point, 4 runs (162 atoms): 407 to 1,090 s each on 16 vCPUs (AMD EPYC, Intel Xeon)."]}